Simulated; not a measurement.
{"formula": "FeBO3", "space_group": "Pnma", "property": "lattice thermal conductivity", "of": {"temperature_K": 600}, "method": {"name": "the phonons' Boltzmann equation with three-phonon, four-phonon and isotope scattering but none by spins, and wave-like tunnelling between branches, on forces from r²SCAN+U", "program": "The DFT code, phono3py 4.13 and FourPhonon 1.3, with our own scripts for the force constants", "known_error": "In our test of r²SCAN near 300 K on 44 crystals that are bonded in three dimensions, it lay typically 13% above single crystals' measured values and 50% above polycrystals', and one in ten was off by a factor of 2. None of those was a metal or a magnet, or held hydrogen."}, "notes": ["The crystal is taken as perfectly ordered, and any mixing of its elements on one kind of site, as in a solid solution, would usually lower the conductivity, and greatly if their masses differ widely.", "The conductivity is a mean over directions, for the perfect lattice as it is at 0 K, whether or not that survives to this temperature.", "The force constants were fitted to the forces in 70 randomly displaced supercells, with Born charges found by perturbation theory with PBEsol+U, on the crystal as relaxed in that, with a U of 3.5 eV on Fe.", "The forces are those of the antiferromagnetic state that was calculated, at 0 K. Heat that the spins carry is left out, and so is their scattering of phonons. That scattering would lower the lattice's part, above all where the spins are disordered. In our test at 300 K, MnF₂, MnO and MnTe, and NiO and Fe₂O₃ with a U, came out at 0.7 to 1.4 times their measured conductivities, but Cr₂O₃ at 3.4 times.", "The strongest bonds set the cubic forces' share, which says little of a loosely held atom.", "The carriers' medians are weighted by the heat that each mode carries, and that of the free path needn't be the product of the other two. These medians follow whichever modes still carry the heat, so more scattering can raise them.", "Branches are counted from the lowest at each wavevector.", "The phonons' mesh has 315 wavevectors, and a listed mode's share of the heat is that of all its equivalent wavevectors together. The modes nearest Γ also stand for the longer waves that the mesh misses, so their shares, and those of the lowest frequencies, depend on the mesh.", "Tunnelling between branches is in the conductivity, and is left out of the shares of the heat and of the medians.", "An element's sites are numbered in the order in which the structure lists them.", "The heat capacity and the diffusivity too are the vibrations' alone.", "Wavevectors q are in the reciprocal axes of the conventional cell.", "The remaining notes are on the crystal's structure and ground state.", "In our tests on oxides, the gap in r²SCAN with a U missed measured ones by 0.5 eV on average, and was about as often too wide as too narrow.", "r²SCAN+U can choose the wrong magnetic order, or give one to a crystal that really has none."], "structure": {"cell": {"a": 5.654, "b": 7.479, "c": 4.39}, "sites": [["Fe", "4a", 0, 0, 0], ["B", "4c", 0.1303, 0.25, 0.4954], ["O", "4c", 0.0373, 0.25, 0.2081], ["O", "8d", 0.1854, 0.0926, 0.6444]], "relaxed_in": "r²SCAN+U (U = 2.5 eV on Fe)", "starting_structure": "a calculated one from the Open Quantum Materials Database"}, "values": {"conductivity_W_per_m_K": 5.5, "conductivity_by_axis_W_per_m_K": {"a": 5.7, "b": 5.6, "c": 5.0}, "isotopically_pure_conductivity_W_per_m_K": 5.6, "conductivity_in_100_nm_grains_W_per_m_K": 4.5, "conductivity_by_axis_within_one_100_nm_grain_W_per_m_K": {"a": 4.5, "b": 4.7, "c": 4.2}, "frequency_below_which_heat_is_carried_in_100_nm_grains_cm-1": {"50%": 121, "90%": 285}, "percent_of_heat_by_the_lowest_three_branches_in_100_nm_grains": 62, "lattice_thermal_diffusivity_mm2_per_s": 1.4, "isochoric_heat_capacity_MJ_per_m3_K": 3.79, "heat_carriers": {"median_free_path_nm": 15, "median_speed_km_per_s": 4.1, "median_lifetime_ps": 2.6, "percent_of_heat_capacity_that_carries_half_the_heat": 0.83}, "frequency_below_which_heat_is_carried_cm-1": {"50%": 101, "90%": 254}, "percent_of_heat_by_frequency_cm-1": {"0 to 50": 12, "50 to 100": 37, "100 to 150": 22, "150 to 200": 12, "200 to 250": 6, "250 to 300": 3, "300 to 350": 2, "350 to 400": 1, "over 400": 4}, "percent_of_heat_by_branch": {"1": 29, "2": 17, "3": 23, "4": 4, "5": 5, "6": 2, "7 to 60": 20}, "modes_that_carry_the_most_heat": [{"branch": 3, "at": "q = (1/7, 0, 0)", "equivalent_wavevectors": 2, "frequency_cm-1": 66, "speed_km_per_s": 7.7, "lifetime_ps": 14, "percent_of_heat": 4.3}, {"branch": 1, "at": "q = (0, 1/5, 0)", "equivalent_wavevectors": 2, "frequency_cm-1": 38, "speed_km_per_s": 4.1, "lifetime_ps": 32, "percent_of_heat": 3.1}, {"branch": 1, "at": "q = (1/7, 0, 0)", "equivalent_wavevectors": 2, "frequency_cm-1": 35, "speed_km_per_s": 4.2, "lifetime_ps": 34, "percent_of_heat": 3.1}, {"branch": 3, "at": "q = (0, 0, 1/9)", "equivalent_wavevectors": 2, "frequency_cm-1": 72, "speed_km_per_s": 8.4, "lifetime_ps": 8.2, "percent_of_heat": 3.0}, {"branch": 3, "at": "q = (1/7, 0, 1/9)", "equivalent_wavevectors": 4, "frequency_cm-1": 99, "speed_km_per_s": 8.0, "lifetime_ps": 4.6, "percent_of_heat": 2.7}, {"branch": 1, "at": "q = (1/7, 1/5, 1/9)", "equivalent_wavevectors": 8, "frequency_cm-1": 62, "speed_km_per_s": 4.1, "lifetime_ps": 8.6, "percent_of_heat": 2.4}, {"branch": 3, "at": "q = (1/7, 1/5, 0)", "equivalent_wavevectors": 4, "frequency_cm-1": 99, "speed_km_per_s": 7.7, "lifetime_ps": 4.3, "percent_of_heat": 2.4}, {"branch": 3, "at": "q = (1/7, 1/5, 1/9)", "equivalent_wavevectors": 8, "frequency_cm-1": 127, "speed_km_per_s": 7.6, "lifetime_ps": 2.0, "percent_of_heat": 1.9}], "heat_capacity_weighted_anharmonic_linewidth_percent_of_frequency": 3.1, "cubic_forces_at_classical_thermal_displacements_percent_of_harmonic": 19, "four_phonon_percent_of_heat_carrying_phonons_scattering": 8, "tunnelling_percent_of_conductivity": 12}, "ground_state": {"method": "r²SCAN+U", "program": "dft", "energy_above_hull_meV_per_atom": 38, "magnetic_order": "antiferromagnetic"}, "notes_on_the_results": {"notes": ["The conductivity would be 8% higher without four-phonon scattering, and 1% higher in the relaxation-time approximation.", "Our own correction for the longest sound waves, which phono3py's mesh samples poorly, gives 14% of the conductivity.", "The grains' walls are taken to scatter every phonon. The conductivity in grains includes 0.66 W/(m K) of tunnelling, which was calculated again with the walls' scattering added to the modes' widths. The values by axis within one grain include tunnelling.", "Tunnelling isn't calculated again for the mean values without four-phonon scattering and with one isotope of each element, but is held at 0.66 W/(m K).", "By the fitted force constants, the lowest optical mode at Γ is 132 cm⁻¹, moving the atoms mostly along a, with 77% of its kinetic energy on Fe and 23% on O (22% on O2); and the lowest mode of the waves that double the cell, at q = (0, 1/2, 0), is 89 cm⁻¹, moving the atoms mostly along a, with 58% of its kinetic energy on Fe and 36% on O (27% on O2). A mode can be low because its atoms are heavy, so these shares needn't show which atom is held most loosely.", "A separate calculation of its harmonic spectrum, by frozen waves, found no imaginary mode at its own wavevectors.", "The remaining notes are on the crystal's structure and ground state.", "The crystal lies 38 meV per atom above another structure of this formula, a measured one (COD 1511131) in space group R-3c."]}, "run_times": {"this_property": ["Drawing of randomly displaced supercells: 3 s on 4 vCPUs (AMD EPYC).", "r²SCAN+U single point, 74 runs (spin-polarised): from 10 s (60 atoms, 2×2×2 k-mesh) to 72 s (100 atoms, 8 k-points) on 16 vCPUs, summing to 25 min.", "PBEsol+U single point (20 atoms, 48 k-points, spin-polarised): 14 s on 4 vCPUs (AMD EPYC).", "PBEsol+U single point (20 atoms, 210 k-points, spin-polarised): 11 s on 16 vCPUs (AMD EPYC).", "PBEsol+U relaxation (20 atoms, 48 k-points, spin-polarised, 6 steps): 11 s on 16 vCPUs (AMD EPYC).", "PBEsol+U single point with band energies, 2 runs (20 atoms, 210 k-points, spin-polarised): 12 s (bands at 22 k-points) and 18 s (bands at 121 k-points) on 16 vCPUs (AMD EPYC).", "PBEsol+U DFPT permittivity and Born charges with their ground state (20 atoms, 72 k-points, further k-points of its own for the field's response, spin-polarised): 40 s on 16 vCPUs (AMD EPYC).", "phono3py and FourPhonon, phonon Boltzmann transport with three-phonon scattering and randomly sampled four-phonon processes, after a fit of force constants to given forces (20 atoms, 315 three-phonon q-points): 12 min on 16 vCPUs (AMD EPYC).", "Together these used 10 vCPU-hours."]}}